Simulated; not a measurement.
{"film": "amorphous In–Ga–Zn oxide (In:Ga:Zn = 3:1:2)", "defect": "one added H", "method": "Plane-wave PAW DFT in VASP 6.6.1, with the potentials In_d, Ga_d_GW, Zn, O and H, at 450 eV, in a periodic amorphous cell of about 72 metal atoms, made self-consistent at the one k-point (¼, ¼, ¼). Each run begins with a rough one in PBEsol, which in a charged cell gives a BRMIX warning, as it starts from neutral atoms. Every run is a single point at a structure that r²SCAN relaxed in our DFT code, in a cell that a learned potential had quenched. A defect's structure is a minimum from a search about one site. It needn't be the lowest there, nor its charge the stable one. The cell has one defect for about 100 O, and a uniform background cancels any charge. Its O are matched to the perfect film's by the least movement, which also names any vacant site, and a distance from the defect is from the nearest of that site and its H. r²SCAN and LAK are meta-GGAs, and HSE06 is a screened hybrid. A shift is a core electron's binding energy, as XPS sees it, less its element's mean in the perfect cell. An initial-state shift has no hole, and is that of the depth of r²SCAN's 1s level, for the metals too. A shift with the hole comes from the cost in total energy of taking an electron from one atom's O 1s, In 3d, Ga 2p or Zn 2p shell and out of the cell, while the valence electrons relax, without spin, and the atoms and the other core electrons are held. That cost less the 1s level's depth is set against its mean over eight O, or two atoms of that metal, drawn at random from the perfect cell, and the difference is added to the initial-state shift. A defect's cell is aligned with the perfect one on the levels of the half of the atoms that lie furthest from the defect. The atoms described are any hydroxyl's O, the nearest metal to any H on metal and, where electrons are trapped, the nearby metal or pair of metals whose spheres gain most s electrons in r²SCAN. Beside an H, those must also match the metals that hold the electrons in our DFT code. If that leaves no O or no metal, the most changed one is added, which is that within 4 Å whose 1s level the defect moves most, up or down. In, Ga and Zn count as bonded to O within 2.65, 2.35 and 2.5 Å, and to H within 2.45, 2.2 and 2.25, and H to O within 1.3.", "film's_making": "The film is modelled by 7 cubic, periodic and stoichiometric cells of 168 atoms, with no surface and no hydrogen of their own. A learned potential cooled each from a melt, at 10 K/ps from 1,900 to 700 K, at no pressure. 1 more of this film's cells was dropped for beginning to crystallise. r²SCAN relaxed the cells to zero pressure, though a cube keeps a shear stress of about 1 GPa, and aged them: it put a vacancy (neutral, and +2) or a proton at each O, or a hydride beside each metal atom, relaxed, undid that and relaxed again, and kept any form that was over 0.04 eV lower with no O–O or metal–metal bond. A wider search can still find lower ones. A sputtered or ALD film isn't made so, and its structure may differ.", "known_errors": "An initial-state shift can have the wrong sign beside a defect: in our first 450 or so defects, r²SCAN's hole added 0.4 to 1.0 eV at a hydroxyl, and took 0.3 to 1.0 eV from a metal with trapped electrons, 0.2 ± 0.1 from a hydride's metal and 0.1 ± 0.2 from an O beside a vacancy. Beside a charged defect that was alone, with no free carriers, the shifts would be roughly 0.2 eV higher for each positive charge and lower for each negative one, which can be 100% of them, and that isn't added. The few drawn atoms leave the zero of the shifts with a hole unsure by about 0.04 eV, or 8% of a shift of 0.5 eV. In five defects' cells, a cutoff of 600 eV or four k-points moved r²SCAN's shifts by at most 0.01 eV, or 2% of their mean size. Between gases, such shifts were within about 5% of those of PySCF with all electrons, though each metal had only two or three gases. No larger cell was tried, and no second code has repeated a film.", "lab_check": "Against hydroxyls' measured O 1s shifts in eight crystalline hydroxides and oxyhydroxides, r²SCAN's were 14% (0.16 eV) off on average, mostly too small, which passes our bar of 25%. LAK's and HSE06's were 12% off. In amorphous InGaZnO₄, ZnGa₂O₄ and ZnAl₂O₄, seven separations of O 1s from a metal's line, less the same in that metal's own oxide, were 92% (0.23 eV) off in r²SCAN, which misses that bar, though the sources themselves scatter by 0.1 to 0.3 eV. The shifts of metal–metal bonds in GaSe and InSe had the right sign and were 33% too small, but are too few for a test. No shift at a vacancy or a hydride was checked.", "series": "XPS shifts: added H atoms in amorphous In–Ga–Zn oxide (In:Ga:Zn = 3:1:2)", "cell": {"name": "cell 1, site 99", "atoms_with_no_defect": "In36 Ga12 Zn24 O96", "side_Å": 12.97, "film's_density_g/cm³": 6.19}, "charge": "−1", "hydrogen_is": "a hydroxyl", "atoms_within_4_Å_of_the_defect_or_described_below,_by_their_numbers_in_this_cell,_xyz_in_Å": "H 168: 0.00 0.00 0.00; O 92: -0.15 -0.93 0.23; O 89: -0.71 1.32 1.63; O 81: -1.40 1.43 -1.24; O 111: 1.69 1.45 -0.94; In 17: -1.26 -0.85 2.10; In 29: 1.63 -2.00 -0.34; Ga 39: -1.10 2.47 0.24; Zn 57: -1.80 -1.98 -0.87; O 99: 1.77 -0.98 -2.25; In 6: 0.34 1.84 -2.43; Ga 47: 0.92 1.47 2.56; O 98: 2.06 0.08 2.34; O 112: -2.94 -1.40 0.69; O 108: -0.54 -3.39 -0.61; O 82: 3.42 -0.87 0.07; O 135: -2.06 -1.22 -2.63; O 85: 0.10 3.77 -0.27; O 121: 1.65 -3.02 1.60; O 80: 2.14 2.61 1.75; In 9: 3.28 0.47 -1.87; Zn 58: 1.75 -1.67 2.96; In 1: -2.94 0.68 -2.37; Zn 55: 2.17 3.20 -0.21; In 20: 0.03 4.64 -2.37", "about_this_form": ["In r²SCAN this form's highest filled level lies over the conduction edge or within 0.3 eV of it, so in a larger cell the band may take its electrons.", "Its H is bonded as at charge +1, and metals nearby trap the two further electrons. Except in Ga-rich films with no In, such forms nearly always lie over their site's form at +1 in HSE06, even with the Fermi level at the conduction edge."], "atoms": [{"line": "O 1s of atom 92", "is": "a hydroxyl's O", "neighbours_(and_how_many_O_each_metal_has)": "In at 2.15 Å (6 O), In at 2.17 Å (6 O), Zn at 2.25 Å (5 O); H at 0.970 Å", "from_the_defect_Å": 0.97, "in_the_perfect_film": "Zn at 2.14 Å (5 O), In at 2.14 Å (5 O), In at 2.17 Å (5 O), In at 2.21 Å (5 O)", "moved_from_there_Å": 0.43, "initial-state_shift_in_r²SCAN_eV": 0.77, "of_which_the_change_from_the_perfect_film_eV": 0.67, "shift_with_the_hole_eV": {"r²SCAN": 1.52, "LAK": 1.64, "HSE06": 1.52}}, {"line": "In 3d of atom 6", "is": "a metal with a share of the trapped electrons", "neighbours": "O at 2.05, 2.10 and 2.15 Å; nearest metal In at 2.81 Å", "from_the_defect_Å": 3.07, "in_the_perfect_film": "O at 2.07, 2.12, 2.12, 2.14 and 2.21 Å; nearest metal In at 3.21 Å", "moved_from_there_Å": 1.58, "s_electrons_gained_in_r²SCAN": 0.18, "initial-state_shift_in_r²SCAN_eV": 0.15, "of_which_the_change_from_the_perfect_film_eV": 0.38, "shift_with_the_hole_eV": {"r²SCAN": -0.55, "LAK": -0.61, "HSE06": -0.65}}, {"line": "In 3d of atom 20", "is": "a metal with a share of the trapped electrons", "neighbours": "O at 2.08, 2.11, 2.24 and 2.27 Å; nearest metal In at 2.81 Å", "from_the_defect_Å": 5.21, "in_the_perfect_film": "O at 2.05, 2.06, 2.19, 2.30 and 2.32 Å; nearest metal Zn at 2.94 Å", "moved_from_there_Å": 0.71, "s_electrons_gained_in_r²SCAN": 0.08, "initial-state_shift_in_r²SCAN_eV": 0.35, "of_which_the_change_from_the_perfect_film_eV": 0.04, "shift_with_the_hole_eV": {"r²SCAN": -0.25, "LAK": -0.31, "HSE06": -0.34}}], "other_atoms_within_4_Å": {"columns": "the atom (and its neighbours), its distance from the defect in Å, its initial-state shift in r²SCAN, and the change in that from the perfect film, in eV", "rows": ["O 89 (InGa2) 2.21 0.30 -0.17", "O 81 (In2Ga) 2.35 0.26 -0.07", "O 111 (In2Zn) 2.41 -0.62 0.12", "In 17 (6 O, was 5 O) 2.59 0.41 -0.36", "In 29 (6 O, was 5 O) 2.60 -0.43 -0.24", "Ga 39 (4 O) 2.71 0.24 -0.08", "Zn 57 (5 O) 2.81 0.11 0.33", "O 99 (In2Zn, was In3Zn) 3.02 -1.03 -0.64", "Ga 47 (4 O) 3.09 -0.10 -0.13", "O 98 (InGaZn) 3.12 -0.59 -0.43", "O 112 (In3Zn) 3.33 0.41 0.18", "O 108 (In2Zn2, was InGaZn2) 3.48 -0.37 -0.26", "O 82 (In3Zn) 3.53 -0.46 -0.15", "O 135 (In3Zn) 3.56 0.30 0.01", "O 85 (InGa2Zn) 3.79 0.04 -0.36", "O 121 (InGaZn) 3.80 -0.14 -0.05", "O 80 (In2GaZn) 3.80 -0.18 -0.31", "In 9 (6 O) 3.81 -0.36 -0.20", "Zn 58 (4 O) 3.82 -0.34 -0.02", "In 1 (5 O) 3.84 0.36 0.04", "Zn 55 (5 O) 3.87 -0.50 -0.05"]}, "initial-state_shifts_in_r²SCAN_of_the_cell's_95_O_other_than_a_hydroxyl's": {"mean_change_from_the_perfect_film_of_the_12_within_4_Å_eV": -0.18, "greatest_eV": {"here": 0.83, "at_the_same_sites_in_the_perfect_film": 0.81}, "number_over_+0.8_eV": {"here": 1, "at_the_same_sites_in_the_perfect_film": 1}}, "rough_addition_to_the_shifts_beside_the_defect_if_it_were_alone,_with_no_background_or_free_carriers,_as_a_point_charge_in_the_film's_calculated_static_permittivity_eV": -0.19, "mean_seconds_for_one_hole_on_16_vCPUs,_with_the_last_two_starting_from_r²SCAN's_orbitals": {"the start in PBEsol": 242, "r²SCAN": 388, "LAK": 489, "HSE06": 2569}, "run_times": ["r²SCAN ground state, with core levels and field gradients, in VASP, 2 runs (168 to 169 atoms): 432 to 529 s each on 16 vCPUs (AMD EPYC).", "single points with a core hole in r²SCAN, then LAK, then HSE06, in VASP, 3 runs (169 atoms): 3,067 to 4,435 s each on 16 vCPUs (Intel Xeon).", "LAK ground state, with core levels and field gradients, in VASP (169 atoms): 680 s on 16 vCPUs (AMD EPYC).", "HSE06 ground state, with core levels and field gradients, in VASP (169 atoms): 2,389 s on 16 vCPUs (AMD EPYC)."]}